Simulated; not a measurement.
{"formula": "NbNi9Si2", "space_group": "P4/mmm", "property": "optical response and colour of a metal", "method": {"name": "r²SCAN", "program": "dft", "known_error": "In our tests on 21 metals, its reflectance near 633 nm missed the measured one by 4 percentage points in the median, but by 19 to 28 in copper, TiN and AuAl₂, and in an earlier test by 38 in VN."}, "notes": ["The spectrum is that of independent particles, without local fields or spin–orbit coupling. The free electrons' damping isn't calculated, but taken as 0.1 eV. The transitions between bands are smeared by 0.1 eV, and their lifetimes, which would smooth peaks and dips, are left out.", "A reflectance is a flat surface's at normal incidence, and the colour is that of its mirror reflection in daylight. They and ε are means over polarisations. The film is free-standing and has that mean ε, and the sunlight is AM1.5G. The sphere is far smaller than the wavelength, and a value for a range is a mean over photon energy.", "The lowest plasmon is taken as the first energy at which ε₁ rises through zero with an ε₂ under 2, or under 5 if that zero is sharp. The strongest peak of energy loss can lie far higher. Over 8 eV ε₁ often grazes zero, so the plasmon can be many eV wide, and another zero could have counted. Its energy hasn't been tested against measurement."], "structure": {"cell": {"a": 3.544, "c": 10.473}, "sites": [["Nb", "1a", 0, 0, 0], ["Ni", "1c", 0.5, 0.5, 0], ["Ni", "2e", 0, 0.5, 0.5], ["Ni", "2h", 0.5, 0.5, 0.3381], ["Ni", "4i", 0, 0.5, 0.1761], ["Si", "2g", 0, 0, 0.3408]], "relaxed_in": "r²SCAN", "starting_structure": "a calculated one from the Alexandria database"}, "values": {"unscreened_plasma_energy_of_free_electrons_eV": 2.22, "least_unscreened_plasma_energy_over_polarisations_eV": 1.16, "polarisation_of_plasmon_and_onset": "across c", "lowest_plasmon_eV": 19.14, "interband_onset_eV": null, "reflectance_percent": {"450 nm": 58, "550 nm": 62, "633 nm": 63, "650 nm": 64}, "permittivity_at_633_nm": {"ε1": -5.3, "ε2": 30}, "interband_ε2": {"0.5 eV": 29, "0.75 eV": 61, "1 eV": 52, "1.25 eV": 54, "1.5 eV": 53, "2 eV": 29, "3 eV": 17, "5 eV": 8.7}, "plasmonic_quality_−ε1/ε2_at_633_nm": 0.18, "colour_CIELAB": {"L*": 83, "a*": 0, "b*": 3, "C*": 3}, "sunlight_absorbed_by_an_opaque_piece_percent": 37, "daylight_through_a_10_nm_film_percent": 16, "width_of_hyperbolic_range_eV": 0.0, "absorption_of_a_small_sphere_in_water_um2_per_um3": {"400 to 700 nm": 12, "700 to 1350 nm": 2.7}, "mean_interband_ε2_from_800_to_2500_nm": 52}, "ground_state": {"method": "r²SCAN", "program": "dft", "energy_above_hull_meV_per_atom": 21, "magnetic_order": "none"}, "notes_on_the_results": {"notes": ["The free electrons' plasma energy is 2.22 eV (2.6 across c and 1.2 along c). The plasmon is given for light polarised across c, where the crystal conducts best. That polarisation's ε₁ first rises through zero at 0.32 eV, but with an ε₂ of 45 that is too damped to count as a plasmon. The lowest zero that is sharp, or has little loss, is the plasmon at 19.14 eV.", "Up to 8 eV, the mean ε₂ of the transitions between bands has a local peak of 67 at 0.8 eV. For light polarised across c, the ε₂ of the transitions between bands is already over 1 at 0.3 eV, the lowest energy that is looked at, so no onset is given. A clear window, in which it stays under 1 just above the plasmon, is looked for only where the plasmon lies under 5 eV.", "At 633 nm, depending on the polarisation, it reflects 65% across c and 59% along c, a contrast of 6 points.", "The absorption of a small sphere of it in water has no strong, clear peak between 0.5 and 5 eV, but rises to 58 μm² per μm³ by 5 eV. The sphere's plasmon needs ε₁ near −3.5 and a small ε₂.", "From 5.83 eV to 5.98 eV, ε₁ is negative for one polarisation and positive for another. But to count as hyperbolic it has to be larger in size than ε₂ in both, and no such range is 0.05 eV wide. Within that stretch it comes nearest at 5.92 eV, where ε is −0.97 + 7.1i across c and 0.55 + 8.7i along c."]}, "run_times": {"this_property": ["r²SCAN single point with independent-particle optics (12 atoms, 432 k-points, 189 bands, k·p interpolation between the k-points): 2.6 min on 4 vCPUs (AMD EPYC)."]}}